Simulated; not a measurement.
{"formula": "BaTi4O9", "space_group": "Pmmn", "property": "surface energy and band edges", "of": {"face": "(0 0 1)", "termination": "2 O, with O at 0.62 Å beneath it as cut"}, "method": {"name": "r²SCAN on a slab, with HSE06 for the band edges that are marked so", "program": "dft", "known_error": "In our tests on ten faces, ionisation energies were on average 0.4 eV off in HSE06 and 0.8 in r²SCAN, and up to 1.1 and 1.7 too low (MgO), and seven faces' affinities 0.3 and 0.4 eV off on average, and up to 0.9 and 1.2; the surface energy is untested."}, "notes": ["The band edges are the crystal's own, and leave out the face's states in the gap.", "The cut breaks 7.3 Ba–O (3.02 Å) and 7.3 Ti–O (2.02 Å) bonds per nm², for the two new faces together.", "The slab is bare and stoichiometric. A learned potential (PET-OMat) chose its cut and starting positions, from which r²SCAN relaxed it, with its middle held. A reconstruction may have been missed.", "The remaining notes are on the crystal's structure and ground state.", "In a wide-gap oxide of Ti, V, Nb, Ta, Mo or W, the gap in r²SCAN is typically 0 to 15% below the measured edge of absorption, by our tests."], "structure": {"origin_choice": 2, "cell": {"a": 3.786, "b": 14.571, "c": 6.324}, "sites": [["Ba", "2a", 0.25, 0.25, 0.2117], ["Ti", "4e", 0.25, 0.538, 0.695], ["Ti", "4e", 0.25, 0.6284, 0.248], ["O", "2b", 0.25, 0.75, 0.1604], ["O", "4e", 0.25, 0.0104, 0.3485], ["O", "4e", 0.25, 0.0993, 0.7594], ["O", "4e", 0.25, 0.5957, 0.9378], ["O", "4e", 0.25, 0.6511, 0.543]], "relaxed_in": "r²SCAN", "starting_structure": "a calculated one from the Materials Project", "slab": {"atoms": 84, "thickness_A": 19.0, "surface_cell": {"a": 3.79, "b": 14.57, "gamma": 90.0}}}, "values": {"surface_energy_J_per_m2": 0.62, "ionisation_energy_eV": 7.54, "electron_affinity_eV": 4.31, "ionisation_energy_hse06_eV": 8.28, "electron_affinity_hse06_eV": 3.84, "gap_at_face_eV": 3.11, "filled_surface_states_above_valence_top_eV": 0.12, "tensile_surface_stress_averaged_over_directions_N_per_m": 2.4, "outer_atoms_move_out_from_slab_middle_A": {"O": -0.05}}, "ground_state": {"method": "r²SCAN", "program": "dft", "energy_above_hull_meV_per_atom": 9, "magnetic_order": "none"}, "run_times": {"this_property": ["The learned potential PET-OMat, first guess at the structure, which DFT may not use (28 atoms): 11 s on 4 vCPUs (Intel Xeon).", "The learned potential PET-OMat, screening and relaxations of candidate slabs, 3 runs (at most 128 atoms): from 3.0 min (1 face) to 11 min (13 faces) on 16 vCPUs, summing to 20 min.", "r²SCAN relaxation in a fixed cell, 6 runs (cell with vacuum): from 2.5 min (56 atoms, 10 k-points, 7 steps) to 44 min (168 atoms, 5 k-points, 11 steps) on 16 vCPUs (AMD EPYC), summing to 77 min.", "r²SCAN single point, 7 runs (cell with vacuum): from 42 s (56 atoms, 12 k-points) to 7.0 min (168 atoms, 6 k-points) on 16 vCPUs (AMD EPYC), summing to 15 min.", "r²SCAN single point, 5 runs: from 16 s (28 atoms, 48 k-points) to 49 s (56 atoms, 4 k-points, cell with vacuum) on 4 vCPUs (AMD EPYC), summing to 2.6 min.", "r²SCAN single point with band energies, 3 runs (cell with vacuum): from 2.6 min (84 atoms, 12 k-points, bands at 21 k-points) to 17 min (168 atoms, 6 k-points, bands at 15 k-points) on 16 vCPUs, summing to 25 min.", "r²SCAN single point with band energies, 2 runs (28 atoms, bands at 1 k-point): 13 s (18 k-points) and 18 s (24 k-points) on 4 vCPUs (AMD EPYC).", "HSE06 single point with band energies (28 atoms, 18 k-points, bands at 3 k-points): 2.9 min on 16 vCPUs (Intel Xeon).", "HSE06 single point, 2 runs (56 atoms, 4 k-points, cell with vacuum): 6.3 to 23 min each on 16 vCPUs (AMD EPYC).", "HSE06 single point (112 atoms, 4 k-points, cell with vacuum): 28 min on 32 vCPUs (AMD EPYC).", "Together these used 61 vCPU-hours.", "These runs were for 3 cuts of its faces together."]}}